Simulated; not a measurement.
{"step": "Si–Si + HCl → Si–Cl + H–Si", "site": "a vacancy of O", "place": "5.4 Å into the amorphous SiO₂ from interface 1, amorphous InGaZnO₄ under amorphous SiO₂", "stack": "amorphous SiO₂ on amorphous InGaZnO₄ (model 2)", "series": ["the reactions of one O vacancy (at O130, a vacancy of O) in a stack of amorphous SiO₂ on amorphous InGaZnO₄ (model 2), by the reagent", "the step Si–Si + HCl → Si–Cl + H–Si, at the O vacancy of amorphous SiO₂ in a stack of amorphous SiO₂ on amorphous InGaZnO₄ (model 2), by its depth at interface 1, amorphous InGaZnO₄ under amorphous SiO₂"], "model": "The clean cell has 245 atoms and is 11.0 × 11.0 Å in the plane. It repeats 14 Å of amorphous InGaZnO₄ and 13 Å of amorphous SiO₂, with no vacuum. The periodic stack has 14 Å of amorphous InGaZnO₄ and 13 Å of amorphous SiO₂, with two abrupt interfaces and no hydrogen. Both glasses were melted and quenched together, with walls to keep their cations from mixing, on the learned potential NEP89, and then annealed on the learned potential PET-MAD, while a restraint kept the layers from polarising along the normal. This one was chosen from 8 that r²SCAN relaxed, by their energies, gaps, built-in fields and odd coordinations. r²SCAN aged it by keeping whichever of 280 local disturbances lowered it, and relaxed its atoms and its period at a fixed area. It is one model of many possible local structures.", "method": "Plane-wave PAW DFT in our DFT code, with waves that fade out about a cutoff of 510 eV and end at 561, the one k-point (¼, ¼, ¼) and 0.01 eV of Gaussian smearing. A model of springs sketched routes for this step, with its possible partners and the sides from which they meet. PET-MAD and another learned potential followed those, and proposed 2 routes. The meta-GGA r²SCAN took a single point at each one's top, and relaxed the ends of each, with all atoms free in a fixed lattice. It ran a climbing-image nudged elastic band of five inner images on 1 of them. The screened hybrid HSE06 then relaxed that route's ends and band again. The values in the double range-separated hybrid HISS are single points on HSE06's structures. The values in r²SCAN+rVV10 and the GGA RPBE are single points on r²SCAN's structures. The periodic images of each stage's fitted dipole are removed by this study's own model of layered dielectrics. Every functional's start, top and end were solved with a search for lower electronic states. This is one step at one site of one model, and another mechanism can be lower. The energies have no vibrations, tunnelling or temperature.", "known_errors": "Against 10 measured activation energies of H₂'s reaction with dangling bonds and of the H's loss, with zero-point terms, HSE06 was 0.35 eV off on average (16% of their size). That missed our marks, but beat predicting no change between like cases. The others' mean misses were: HISS 0.36 eV (17%), r²SCAN 0.39 eV (18%). At the Si and Ge of a channel, its barriers counted from H₂ in the gas were on average 0.33 eV too low (21%), and its energies to free an H atom 0.48 eV too high (18%). Some of the measured barriers count from H₂ dissolved in the oxide, which could move that first error by 0.1 eV (6%) either way. Those are all in Si, SiGe, SiC or SiO₂, and no other material's, passivant's or step's energy was checked. In 162 cases drawn at random, a wider search from another seed found a top over 0.1 eV lower in r²SCAN for 11, by up to 1.05 eV (65% of its barrier). In 124 cases, VASP's r²SCAN barrier on the same structures differed by 0.01 eV on average (0.9%). A site alone was relaxed once from the clean stack's structure, with no search for lower forms. ", "notes": ["In HSE06 and r²SCAN an atom over 5 Å away moves by over 0.4 Å between the ends, so the energies may include a change in the stack itself."], "conventions": "The reaction energy is the end's less the start's. Each is this route's own local minimum, with the reactants or the products side by side, and their lowest form can lie well under it. Atoms keep their numbers in the clean stack, but for added ones and the site's own H, which follow those, and z runs across the layers. Each near atom is given in one periodic image, so a bond may cross the cell's edge. An IAO charge is an atom's charge in our DFT code's intrinsic atomic orbitals.", "bonds_in_HSE06": {"broken": ["Si152–Si170", "Cl246–H247"], "formed": ["Si152–H247", "Si170–Cl246"]}, "barrier_eV": {"HSE06": 1.77, "HISS": 1.87, "r²SCAN": 1.66, "r²SCAN+rVV10": 1.67, "RPBE": 1.65}, "reverse_barrier_eV": {"HSE06": 1.5, "HISS": 1.58, "r²SCAN": 1.39, "r²SCAN+rVV10": 1.35, "RPBE": 1.53}, "reaction_energy_eV": {"HSE06": 0.27, "HISS": 0.28, "r²SCAN": 0.27, "r²SCAN+rVV10": 0.32, "RPBE": 0.12}, "eV over the neutral site alone and HCl in the gas": {"start": {"HSE06": 0.13, "HISS": 0.05, "r²SCAN": -0.17, "r²SCAN+rVV10": -0.48, "RPBE": 0.59}, "top": {"HSE06": 1.89, "HISS": 1.92, "r²SCAN": 1.49, "r²SCAN+rVV10": 1.19, "RPBE": 2.25}, "end": {"HSE06": 0.4, "HISS": 0.33, "r²SCAN": 0.1, "r²SCAN+rVV10": -0.16, "RPBE": 0.72}}, "agreement_of_the_functionals": {"spread_of_the_barrier": "0.22 eV, or 12% of HSE06's barrier", "all_give_the_reaction_energy_one_sign": true}, "paths": {"HSE06": {"distance_along_it_angstrom": [0.0, 1.32, 2.43, 3.76, 5.07, 6.6, 8.15], "uncorrected_energy_eV": [0.0, 0.17, 0.22, 0.66, 1.77, 0.66, 0.27], "lengths_angstrom": {"Si152–Si170": [2.37, 2.37, 2.38, 2.43, 2.82, 3.25, 3.65], "Si152–H247": [4.42, 3.43, 3.09, 2.34, 1.7, 1.45, 1.44], "Si170–Cl246": [3.48, 3.27, 3.31, 3.4, 2.88, 2.17, 2.08], "Cl246–H247": [1.33, 1.28, 1.28, 1.28, 1.77, 2.38, 2.51]}}, "r²SCAN": {"distance_along_it_angstrom": [0.0, 1.27, 2.43, 4.08, 5.34, 6.91, 8.43], "uncorrected_energy_eV": [0.0, 0.18, 0.19, 0.69, 1.66, 0.62, 0.27], "lengths_angstrom": {"Si152–Si170": [2.38, 2.37, 2.38, 2.44, 2.83, 3.25, 3.66], "Si152–H247": [4.43, 3.49, 3.43, 2.32, 1.71, 1.46, 1.44], "Si170–Cl246": [3.48, 3.28, 3.32, 3.39, 2.92, 2.19, 2.09], "Cl246–H247": [1.34, 1.28, 1.29, 1.28, 1.79, 2.4, 2.53]}}}, "hydrogen's_vibrations_in_r²SCAN": {"moving_atoms_with_all_others_held": ["H247"], "harmonic_modes_per_cm": {"start": [612, 749, 2108], "top": ["564i", 845, 1801], "end": [856, 969, 2451]}, "zero_point_energy_to_add_eV": {"barrier": {"H": -0.051, "D": -0.036}, "reverse_barrier": {"H": -0.101, "D": -0.072}, "reaction_energy": {"H": 0.05, "D": 0.035}}}, "rates": {"about": "Estimates as (kT/h) exp(−barrier/kT), with any zero-point term above, and with no entropy or tunnelling. They are for atoms that already lie as at that end, so the supply of a reactant isn't in them. A barrier under 0.15 eV has none, nor has a path with no top between its ends, or an end that is held or that lies over a dip. The isotope ratio is from the harmonic partition functions of the modes above. An error of 0.1 eV is a factor of 18 at 125 °C, and of 6 at 400 °C.", "forward at 125 °C": {"log10_per_second": {"HSE06": -8.8, "HISS": -10.1, "r²SCAN": -7.4, "r²SCAN+rVV10": -7.6, "RPBE": -7.3}, "spread_in_decades": 2.8, "rate_over_that_with_D_for_every_moving_H": 1.8}, "forward at 400 °C": {"log10_per_second": {"HSE06": 0.3, "HISS": -0.5, "r²SCAN": 1.1, "r²SCAN+rVV10": 1.0, "RPBE": 1.2}, "spread_in_decades": 1.7, "rate_over_that_with_D_for_every_moving_H": 1.6}, "reverse at 125 °C": {"log10_per_second": {"HSE06": -4.8, "HISS": -5.8, "r²SCAN": -3.4, "r²SCAN+rVV10": -2.9, "RPBE": -5.2}, "spread_in_decades": 2.9, "rate_over_that_with_D_for_every_moving_H": 2.5}, "reverse at 400 °C": {"log10_per_second": {"HSE06": 2.7, "HISS": 2.1, "r²SCAN": 3.5, "r²SCAN+rVV10": 3.8, "RPBE": 2.4}, "spread_in_decades": 1.7, "rate_over_that_with_D_for_every_moving_H": 1.8}}, "electrons_in_HSE06": {"gap of amorphous InGaZnO₄, eV": 2.62, "start": {"iao_charges": {"Cl246": -0.27, "H247": 0.25, "Si170": 1.39, "Si152": 1.4}, "localised orbitals over the valence edge of amorphous InGaZnO₄": [{"eV": -0.15, "spin": "both", "filling": 1.0, "largest_shares": {"Cl246": 0.66}}, {"eV": -0.09, "spin": "both", "filling": 1.0, "largest_shares": {"Si170": 0.19, "Si152": 0.18, "Cl246": 0.13, "O194": 0.07}}]}, "top": {"iao_charges": {"Cl246": -0.54, "H247": -0.04, "Si170": 1.62, "Si152": 1.61}, "localised orbitals over the valence edge of amorphous InGaZnO₄": [{"eV": 0.73, "spin": "both", "filling": 1.0, "largest_shares": {"Cl246": 0.84}}, {"eV": 0.92, "spin": "both", "filling": 1.0, "largest_shares": {"Cl246": 0.59, "H247": 0.16}}]}, "end": {"iao_charges": {"Cl246": -0.28, "H247": -0.23, "Si170": 1.67, "Si152": 1.61}, "localised orbitals over the valence edge of amorphous InGaZnO₄": [{"eV": -0.7, "spin": "both", "filling": 1.0, "largest_shares": {"Cl246": 0.32, "O91": 0.05}}, {"eV": -0.38, "spin": "both", "filling": 1.0, "largest_shares": {"Cl246": 0.36, "H247": 0.13, "O91": 0.07}}]}}, "ends_in_HSE06": {"start": [{"atom": "Cl246", "bonds_angstrom": {"H247": 1.328}}, {"atom": "H247", "bonds_angstrom": {"Cl246": 1.328}}, {"atom": "Si170", "bonds_angstrom": {"O97": 1.619, "O194": 1.622, "O118": 1.635, "Si152": 2.373}, "bond_angles_degrees": [100.9, 102.3, 108.4, 109.3, 109.8, 125.7]}, {"atom": "Si152", "bonds_angstrom": {"O95": 1.639, "O213": 1.643, "O220": 1.647, "Si170": 2.373}, "bond_angles_degrees": [104.0, 106.4, 110.0, 110.5, 111.3, 114.1]}], "end": [{"atom": "Cl246", "bonds_angstrom": {"Si170": 2.08}}, {"atom": "H247", "bonds_angstrom": {"Si152": 1.44}}, {"atom": "Si170", "bonds_angstrom": {"O194": 1.6, "O97": 1.611, "O118": 1.639, "Cl246": 2.08}, "bond_angles_degrees": [97.5, 101.4, 108.0, 109.6, 114.6, 125.6]}, {"atom": "Si152", "bonds_angstrom": {"H247": 1.44, "O95": 1.611, "O213": 1.633, "O220": 1.634}, "bond_angles_degrees": [99.7, 105.2, 110.8, 112.0, 112.7, 115.6]}]}, "near_atoms_in_HSE06_angstrom": {"start": {"H247": [-0.71, 1.2, 3.21], "Si170": [0.99, 0.24, -1.05], "Si152": [-1.07, -0.88, -0.68], "Cl246": [0.14, 0.77, 2.29], "O213": [-2.19, 0.03, 0.11], "O194": [2.14, -0.51, -0.18], "O220": [-0.83, -2.3, 0.13], "O97": [1.29, 1.8, -0.74], "O118": [1.22, -0.06, -2.64], "O95": [-1.58, -1.28, -2.18], "Si167": [-2.73, 1.55, 0.28], "O203": [-2.12, 2.35, -1.04], "O235": [1.62, -2.92, 0.82], "Si145": [2.62, -2.04, -0.08], "O91": [-0.22, 3.47, 0.48], "Si169": [1.32, 3.09, 0.24], "Si171": [0.19, -3.54, 0.38], "O229": [-2.31, 2.58, 1.51], "O226": [2.14, 2.98, 1.59], "O182": [2.54, -2.65, -1.59], "O112": [-0.17, -1.59, 4.07], "Si151": [1.27, 0.29, -4.2], "O116": [0.37, -4.39, -0.97], "O196": [-3.37, -0.12, 3.04], "Si164": [-2.78, -1.66, -3.2], "O108": [2.15, -0.24, 4.58], "O237": [-3.87, -2.47, -2.32], "O206": [-1.79, 1.54, 4.49], "O184": [2.79, 0.77, -4.57], "Si175": [-3.28, 1.13, 4.06]}, "top, those over 0.1 Å from the start": {"H247": [0.0, 0.0, 0.0], "Si170": [1.22, 0.35, -1.06], "Si152": [-1.23, -0.98, -0.66], "Cl246": [0.32, 0.49, 1.67], "O213": [-2.33, -0.03, 0.05], "O194": [2.37, -0.52, -0.38], "O220": [-0.93, -2.37, 0.1], "O97": [1.53, 1.91, -0.85], "O118": [1.1, -0.04, -2.62], "O235": [1.55, -2.82, 0.76], "O91": [-0.2, 3.35, 0.45], "O182": [2.58, -2.77, -1.6], "O237": [-3.77, -2.51, -2.29], "O206": [-1.83, 1.64, 4.57]}, "end, those over 0.1 Å from the start": {"H247": [-0.01, -0.94, -1.0], "Si170": [1.7, 0.68, -0.8], "Si152": [-1.37, -1.29, -0.66], "Cl246": [0.57, 0.56, 0.93], "O213": [-2.25, -0.1, 0.04], "O194": [2.78, -0.44, -0.43], "O220": [-1.24, -2.6, 0.3], "O97": [2.25, 2.19, -0.72], "O118": [1.16, 0.37, -2.32], "O95": [-1.92, -1.69, -2.12], "Si167": [-2.63, 1.46, 0.22], "O203": [-1.97, 2.24, -1.09], "O235": [1.37, -2.6, 0.66], "Si145": [2.61, -2.04, -0.2], "O91": [0.06, 3.26, 0.3], "Si169": [1.66, 3.38, 0.24], "Si171": [0.08, -3.55, 0.36], "O229": [-2.14, 2.48, 1.44], "O226": [2.27, 3.4, 1.7], "O182": [2.36, -2.62, -1.69], "O112": [-0.24, -1.53, 3.98], "Si151": [1.28, 0.43, -3.95], "O116": [0.25, -4.29, -1.07], "Si164": [-3.0, -1.76, -3.28], "O108": [2.06, -0.2, 4.47], "O237": [-4.29, -2.44, -2.61], "O184": [2.83, 0.8, -4.3]}}, "run_times": ["r²SCAN relaxation in our DFT code (245 atoms): 64 s on 16 vCPUs (AMD EPYC).", "r²SCAN single point with a search for lower states in our DFT code, 5 runs (244 to 246 atoms): 119 to 233 s each on 16 vCPUs (AMD EPYC, Intel Xeon).", "sketches of the reaction's routes from a model of springs: 4 s on 2 vCPUs (AMD EPYC).", "searches for saddles and their ends with a learned potential, and not DFT (246 atoms): 31 s on one shared H100.", "r²SCAN single point in our DFT code, 2 runs (246 atoms): 52 to 90 s each on 16 vCPUs (Intel Xeon).", "r²SCAN relaxation of a reaction's end in our DFT code, 5 runs (244 to 246 atoms): 90 to 227 s each on 16 vCPUs (AMD EPYC, Intel Xeon).", "search of the reaction's routes with the learned potential PET-MAD (246 atoms): 968 s on 16 vCPUs (Intel Xeon).", "r²SCAN elastic band in our DFT code (246 atoms): 2,945 s on 16 vCPUs (Intel Xeon).", "HSE06 relaxation in our DFT code (245 atoms): 499 s on 16 vCPUs (AMD EPYC).", "HSE06 single point with a search for lower states in our DFT code, 5 runs (244 to 246 atoms): 34 to 41 s each on one H200.", "HSE06 relaxation of a reaction's end in our DFT code, 3 runs (244 to 246 atoms): 16 to 21 s each on one H200.", "HSE06 elastic band in our DFT code (246 atoms): 127 s on one H200.", "HISS single point with a search for lower states in our DFT code, 5 runs (244 to 246 atoms): 54 to 74 s each on one H200.", "RPBE single point with a search for lower states in our DFT code, 5 runs (244 to 246 atoms): 85 to 134 s each on 16 vCPUs (AMD EPYC, Intel Xeon).", "r²SCAN+rVV10 single point with a search for lower states in our DFT code, 5 runs (244 to 246 atoms): 113 to 278 s each on 16 vCPUs (AMD EPYC, Intel Xeon).", "r²SCAN displacements of hydrogen in our DFT code, 3 runs (246 atoms): 226 to 564 s each on 16 vCPUs (AMD EPYC, Intel Xeon)."]}